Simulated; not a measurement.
{"series": "Responses to fields and strains: Wurtzites with 4 La on cation sites, in a cell of 48 formula units, as a film at +1% strain", "what_changes": "the host", "about": "These values are gathered from the members' own records, and the series may have further members that aren't given here. A pair of members is compared in the methods that have both. The methods disagree on it if two put it in opposite orders, each by more than any stated margin, and it's otherwise too close to tell if one is within that margin. Signs are counted likewise. A percentage is null where the mean size is within the margin. Agreement between methods doesn't show that they're right.", "quantities": [{"quantity": "the wurtzite phase's static permittivity along c", "methods_and_checks": [{"for": ["AlN", "Al0.75Sc0.25N", "Al0.67Sc0.33N"], "about": "DFT, for one domain at 0 K, from structures that the learned potential PET-MAD proposed. Each functional has its own relaxations. Against measurements, the static permittivity of stress-free cells in r²SCAN+rVV10 had errors of −35 to +15% (9 values) in AlN and its alloys."}, {"for": ["GaN"], "about": "DFT, for one domain at 0 K, from structures that the learned potential PET-MAD proposed. Each functional has its own relaxations. Against measurements, the static permittivity of stress-free cells in r²SCAN+rVV10 had errors of +0 to +1% (2 values) in GaN."}], "members": [{"member": "AlN", "r²SCAN+rVV10": 11.54, "r²SCAN": 11.56, "PBEsol": 12.37, "LDA": 12.09}, {"member": "GaN", "r²SCAN+rVV10": 12.56, "r²SCAN": 12.67, "PBEsol": 13.4, "LDA": 12.88}, {"member": "Al0.75Sc0.25N", "r²SCAN+rVV10": 15.27, "r²SCAN": 15.33, "PBEsol": 16.47, "LDA": 16.22}, {"member": "Al0.67Sc0.33N", "r²SCAN+rVV10": 15.72, "r²SCAN": 15.75, "PBEsol": 16.95, "LDA": 16.71}], "agreement": {"margin": 0.05, "all methods": {"on_each_member's_sign": {"agree": 4, "disagree": 0}, "on_each_pair's_order": {"agree": 6, "disagree": 0}}, "r²SCAN against r²SCAN+rVV10": {"on_each_member's_sign": {"agree": 4, "disagree": 0}, "on_each_pair's_order": {"agree": 6, "disagree": 0}, "mean_difference": 0.055, "mean_absolute_difference_as_percent_of_the_mean_size": 0.4, "mean_absolute_difference_in_changes_between_members_as_percent_of_their_mean_size": 2.0}, "PBEsol against r²SCAN+rVV10": {"on_each_member's_sign": {"agree": 4, "disagree": 0}, "on_each_pair's_order": {"agree": 6, "disagree": 0}, "mean_difference": 1.02, "mean_absolute_difference_as_percent_of_the_mean_size": 7.4, "mean_absolute_difference_in_changes_between_members_as_percent_of_their_mean_size": 10.2}, "LDA against r²SCAN+rVV10": {"on_each_member's_sign": {"agree": 4, "disagree": 0}, "on_each_pair's_order": {"agree": 6, "disagree": 0}, "mean_difference": 0.703, "mean_absolute_difference_as_percent_of_the_mean_size": 5.1, "mean_absolute_difference_in_changes_between_members_as_percent_of_their_mean_size": 15.8}}}, {"quantity": "the wurtzite phase's e33, in C/m²", "methods_and_checks": [{"for": ["AlN", "Al0.75Sc0.25N", "Al0.67Sc0.33N"], "about": "DFT, for one domain at 0 K, from structures that the learned potential PET-MAD proposed. Each functional has its own relaxations. Against measurements, the constants e of stress-free cells in r²SCAN+rVV10 had errors of −13 to +24% (14 values) in AlN and its alloys."}, {"for": ["GaN"], "about": "DFT, for one domain at 0 K, from structures that the learned potential PET-MAD proposed. Each functional has its own relaxations. This quantity wasn't checked against measurements in GaN."}], "members": [{"member": "AlN", "r²SCAN+rVV10": 1.7, "r²SCAN": 1.65, "PBEsol": 1.82, "LDA": 1.89}, {"member": "GaN", "r²SCAN+rVV10": 1.04, "r²SCAN": 0.98, "PBEsol": 1.05, "LDA": 1.11}, {"member": "Al0.75Sc0.25N", "r²SCAN+rVV10": 2.48, "r²SCAN": 2.42, "PBEsol": 2.69, "LDA": 2.8}, {"member": "Al0.67Sc0.33N", "r²SCAN+rVV10": 2.63, "r²SCAN": 2.57, "PBEsol": 2.81, "LDA": 2.92}], "agreement": {"margin": 0.015, "all methods": {"on_each_member's_sign": {"agree": 4, "disagree": 0}, "on_each_pair's_order": {"agree": 6, "disagree": 0}}, "r²SCAN against r²SCAN+rVV10": {"on_each_member's_sign": {"agree": 4, "disagree": 0}, "on_each_pair's_order": {"agree": 6, "disagree": 0}, "mean_difference": -0.0575, "mean_absolute_difference_as_percent_of_the_mean_size": 2.9, "mean_absolute_difference_in_changes_between_members_as_percent_of_their_mean_size": 0.5}, "PBEsol against r²SCAN+rVV10": {"on_each_member's_sign": {"agree": 4, "disagree": 0}, "on_each_pair's_order": {"agree": 6, "disagree": 0}, "mean_difference": 0.13, "mean_absolute_difference_as_percent_of_the_mean_size": 6.6, "mean_absolute_difference_in_changes_between_members_as_percent_of_their_mean_size": 11.9}, "LDA against r²SCAN+rVV10": {"on_each_member's_sign": {"agree": 4, "disagree": 0}, "on_each_pair's_order": {"agree": 6, "disagree": 0}, "mean_difference": 0.217, "mean_absolute_difference_as_percent_of_the_mean_size": 11.1, "mean_absolute_difference_in_changes_between_members_as_percent_of_their_mean_size": 15.3}}}, {"quantity": "the wurtzite phase's d33 with its plane clamped, in pm/V", "methods_and_checks": [{"for": ["AlN", "Al0.75Sc0.25N", "Al0.67Sc0.33N"], "about": "DFT, for one domain at 0 K, from structures that the learned potential PET-MAD proposed. Each functional has its own relaxations. Against measurements, the constants d of stress-free cells in r²SCAN+rVV10 had errors of −22 to +28% (9 values) in AlN and its alloys."}, {"for": ["GaN"], "about": "DFT, for one domain at 0 K, from structures that the learned potential PET-MAD proposed. Each functional has its own relaxations. This quantity wasn't checked against measurements in GaN."}], "members": [{"member": "AlN", "r²SCAN+rVV10": 5.38, "r²SCAN": 5.22, "PBEsol": 6.31, "LDA": 6.25}, {"member": "GaN", "r²SCAN+rVV10": 3.22, "r²SCAN": 3.07, "PBEsol": 3.47, "LDA": 3.42}, {"member": "Al0.75Sc0.25N", "r²SCAN+rVV10": 11.36, "r²SCAN": 11.09, "PBEsol": 13.82, "LDA": 13.78}, {"member": "Al0.67Sc0.33N", "r²SCAN+rVV10": 13.33, "r²SCAN": 13.01, "PBEsol": 15.86, "LDA": 15.75}], "agreement": {"margin": 0.05, "all methods": {"on_each_member's_sign": {"agree": 4, "disagree": 0}, "on_each_pair's_order": {"agree": 6, "disagree": 0}}, "r²SCAN against r²SCAN+rVV10": {"on_each_member's_sign": {"agree": 4, "disagree": 0}, "on_each_pair's_order": {"agree": 6, "disagree": 0}, "mean_difference": -0.225, "mean_absolute_difference_as_percent_of_the_mean_size": 2.7, "mean_absolute_difference_in_changes_between_members_as_percent_of_their_mean_size": 1.7}, "PBEsol against r²SCAN+rVV10": {"on_each_member's_sign": {"agree": 4, "disagree": 0}, "on_each_pair's_order": {"agree": 6, "disagree": 0}, "mean_difference": 1.54, "mean_absolute_difference_as_percent_of_the_mean_size": 18.5, "mean_absolute_difference_in_changes_between_members_as_percent_of_their_mean_size": 23.1}, "LDA against r²SCAN+rVV10": {"on_each_member's_sign": {"agree": 4, "disagree": 0}, "on_each_pair's_order": {"agree": 6, "disagree": 0}, "mean_difference": 1.48, "mean_absolute_difference_as_percent_of_the_mean_size": 17.8, "mean_absolute_difference_in_changes_between_members_as_percent_of_their_mean_size": 22.6}}}, {"quantity": "the wurtzite phase's thickness coupling kt², in %", "methods_and_checks": [{"for": ["AlN", "Al0.75Sc0.25N", "Al0.67Sc0.33N"], "about": "DFT, for one domain at 0 K, from structures that the learned potential PET-MAD proposed. Each functional has its own relaxations. Against measurements, the coupling of stress-free cells in r²SCAN+rVV10 had errors of −4 to +94% (7 values) in AlN and its alloys."}, {"for": ["GaN"], "about": "DFT, for one domain at 0 K, from structures that the learned potential PET-MAD proposed. Each functional has its own relaxations. This quantity wasn't checked against measurements in GaN."}], "members": [{"member": "AlN", "r²SCAN+rVV10": 8.2, "r²SCAN": 7.7, "PBEsol": 9.5, "LDA": 9.9}, {"member": "GaN", "r²SCAN+rVV10": 2.9, "r²SCAN": 2.6, "PBEsol": 3.0, "LDA": 3.2}, {"member": "Al0.75Sc0.25N", "r²SCAN+rVV10": 17.3, "r²SCAN": 16.5, "PBEsol": 20.3, "LDA": 21.2}, {"member": "Al0.67Sc0.33N", "r²SCAN+rVV10": 20.1, "r²SCAN": 19.3, "PBEsol": 22.9, "LDA": 23.7}], "agreement": {"margin": 0.15, "all methods": {"on_each_member's_sign": {"agree": 4, "disagree": 0}, "on_each_pair's_order": {"agree": 6, "disagree": 0}}, "r²SCAN against r²SCAN+rVV10": {"on_each_member's_sign": {"agree": 4, "disagree": 0}, "on_each_pair's_order": {"agree": 6, "disagree": 0}, "mean_difference": -0.6, "mean_absolute_difference_as_percent_of_the_mean_size": 4.9, "mean_absolute_difference_in_changes_between_members_as_percent_of_their_mean_size": 3.0}, "PBEsol against r²SCAN+rVV10": {"on_each_member's_sign": {"agree": 4, "disagree": 0}, "on_each_pair's_order": {"agree": 6, "disagree": 0}, "mean_difference": 1.8, "mean_absolute_difference_as_percent_of_the_mean_size": 14.8, "mean_absolute_difference_in_changes_between_members_as_percent_of_their_mean_size": 16.8}, "LDA against r²SCAN+rVV10": {"on_each_member's_sign": {"agree": 4, "disagree": 0}, "on_each_pair's_order": {"agree": 6, "disagree": 0}, "mean_difference": 2.37, "mean_absolute_difference_as_percent_of_the_mean_size": 19.6, "mean_absolute_difference_in_changes_between_members_as_percent_of_their_mean_size": 20.9}}}, {"quantity": "the wurtzite phase's C33, in GPa", "methods_and_checks": [{"for": ["AlN", "Al0.75Sc0.25N", "Al0.67Sc0.33N"], "about": "DFT, for one domain at 0 K, from structures that the learned potential PET-MAD proposed. Each functional has its own relaxations. Against measurements, the stiffness of stress-free cells in r²SCAN+rVV10 had errors of −16 to +14% (19 values) in AlN and its alloys."}, {"for": ["GaN"], "about": "DFT, for one domain at 0 K, from structures that the learned potential PET-MAD proposed. Each functional has its own relaxations. Against measurements, the stiffness of stress-free cells in r²SCAN+rVV10 had errors of −2 to +5% (5 values) in GaN."}], "members": [{"member": "AlN", "r²SCAN+rVV10": 316.0, "r²SCAN": 315.0, "PBEsol": 289.0, "LDA": 302.0}, {"member": "GaN", "r²SCAN+rVV10": 324.0, "r²SCAN": 320.0, "PBEsol": 303.0, "LDA": 325.0}, {"member": "Al0.75Sc0.25N", "r²SCAN+rVV10": 218.0, "r²SCAN": 218.0, "PBEsol": 195.0, "LDA": 203.0}, {"member": "Al0.67Sc0.33N", "r²SCAN+rVV10": 198.0, "r²SCAN": 197.0, "PBEsol": 177.0, "LDA": 185.0}], "agreement": {"margin": 1.5, "all methods": {"on_each_member's_sign": {"agree": 4, "disagree": 0}, "on_each_pair's_order": {"agree": 6, "disagree": 0}}, "r²SCAN against r²SCAN+rVV10": {"on_each_member's_sign": {"agree": 4, "disagree": 0}, "on_each_pair's_order": {"agree": 6, "disagree": 0}, "mean_difference": -1.5, "mean_absolute_difference_as_percent_of_the_mean_size": 0.6, "mean_absolute_difference_in_changes_between_members_as_percent_of_their_mean_size": 2.5}, "PBEsol against r²SCAN+rVV10": {"on_each_member's_sign": {"agree": 4, "disagree": 0}, "on_each_pair's_order": {"agree": 6, "disagree": 0}, "mean_difference": -23.0, "mean_absolute_difference_as_percent_of_the_mean_size": 8.7, "mean_absolute_difference_in_changes_between_members_as_percent_of_their_mean_size": 4.2}, "LDA against r²SCAN+rVV10": {"on_each_member's_sign": {"agree": 4, "disagree": 0}, "on_each_pair's_order": {"agree": 6, "disagree": 0}, "mean_difference": -10.2, "mean_absolute_difference_as_percent_of_the_mean_size": 4.1, "mean_absolute_difference_in_changes_between_members_as_percent_of_their_mean_size": 10.3}}}]}